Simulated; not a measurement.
{"formula": "Ga4AlSb5", "space_group": "R3m", "property": "point defect", "of": {"defect": "Sb on Al's site"}, "method": {"name": "DD-RSH-CAM supercell at one k-point, with the atoms held where r²SCAN+rVV10 left them after a search in PBEsol, and corrected for its size", "program": "Our DFT code for the hybrid's energies, with VASP 6.6.1 for the search and the defect's orbitals, our DFT code for the band gap and the permittivities, and pydefect 0.10.1 for the correction", "known_error": "This sort of defect wasn't checked systematically, but donors' levels deeper than 0.1 eV were 0.4 eV from measured ones on average, and anion vacancies' 0.2 eV. Those checks against measurement, and any on this hybrid's levels in the notes, took its energies from VASP, and weren't repeated with our DFT code's, which are used here."}, "notes": ["Charges from +2 to 0 were calculated, in a supercell of 70 atoms whose images lie 11.4 Å apart. There, at one mean-value k-point, away from Γ, VASP relaxed twelve defect structures with PBEsol, and then, with r²SCAN+rVV10, the best at each charge that the defect held. A relaxation stops, often at its first step in the second functional, once it is predicted to gain under 4 meV more in the first or 8 meV in the second, and that gain is counted. One that runs out of steps may have up to 50 meV left. The size correction (after Kumagai and Oba) uses a static permittivity of 15.0 to 15.2 by axis.", "Only the nearest neighbours are listed, so longer bonds may be left out.", "The remaining notes are on the crystal's structure and ground state.", "Without spin–orbit coupling, a narrow gap in r²SCAN+rVV10 of a compound of Sb, Te, Hg or Tl can be too wide as well as too narrow.", "With spin–orbit coupling a gap in r²SCAN+rVV10 is usually too narrow, so it needn't be nearer the real one than the gap without."], "caution": "Some of these results are doubtful; see the notes after them.", "structure": {"cell": {"a": 4.325, "c": 52.961}, "sites": [["Ga", "3a", 0, 0, 0], ["Ga", "3a", 0, 0, 0.2004], ["Ga", "3a", 0, 0, 0.3998], ["Ga", "3a", 0, 0, 0.6002], ["Al", "3a", 0, 0, 0.8], ["Sb", "3a", 0, 0, 0.0499], ["Sb", "3a", 0, 0, 0.2503], ["Sb", "3a", 0, 0, 0.4498], ["Sb", "3a", 0, 0, 0.6501], ["Sb", "3a", 0, 0, 0.8504]], "relaxed_in": "r²SCAN+rVV10", "starting_structure": "a guess, made by putting other elements into another crystal's structure, and relaxing or resizing it with learned potentials"}, "values": {"host_band_gap_eV": 1.07, "stable_charges": [2, 1, 0], "further_charges_may_be_stable": true, "transition_levels": [{"charges": "+2/+1", "above_valence_band_eV": 0.31, "below_conduction_band_eV": 0.77}, {"charges": "+1/0", "above_valence_band_eV": 0.75, "below_conduction_band_eV": 0.33}]}, "ground_state": {"method": "r²SCAN+rVV10", "program": "our DFT code", "energy_above_hull_meV_per_atom": 1, "magnetic_order": "none"}, "notes_on_the_results": {"notes": ["VASP then ran DD-RSH-CAM on three of the defect's structures and on the perfect cell, with the atoms held. Those are the states that were stable in r²SCAN or might become so, and the hybrid hasn't tested any other charge. The valence-band top is the perfect cell's highest level, moved by r²SCAN's step from its k-point to the true top, and the gap of 1.1 eV is DD-RSH-CAM's by our DFT code. These values leave out spin–orbit coupling, which narrows the ground state's gap by 0.21 eV. DD-RSH-CAM's share of exact exchange falls from 100% at short range to 7% at long range, which is the inverse of the crystal's electronic permittivity, and is half way between at 0.4 Å. Our DFT code then ran each of VASP's DD-RSH-CAM supercells again, with its own PAW files, starting from VASP's spins, and sought no other spin. The hybrid's energies and forces, the potentials for its size corrections and the perfect cell's levels are all our DFT code's. VASP's runs give only the shapes and heights of the defect's orbitals, which decide whether a state counts, and the atoms' shares of the spin.", "As the Fermi level rises through the gap, the defect's charge goes from +2 to +1, then 0. (+2/+1) lies 0.31 eV above the valence-band top and 0.77 eV below the conduction-band bottom. (+1/0) lies 0.75 eV above the valence-band top and 0.33 eV below the conduction-band bottom. No negative state was found to be stable in the gap.", "Counting from the valence-band top, the study from r²SCAN+rVV10's energies, in HSE06's gap of 1.0 eV, has (+2/+1) at 0.21 eV; (+1/0) at 0.79 eV. That puts (+2/+1) 0.75 eV and (+1/0) 0.17 eV below HSE06's conduction-band bottom.", "At a charge of +2, it has 4 Sb at 2.82 to 2.86 Å, where Al had 4 Sb at 2.66 Å. At a charge of +1, with one unpaired electron and 79% of the atoms' spin on five Sb, it has 4 Sb at 2.86 to 2.89 Å, where Al had 4 Sb at 2.66 Å. At a charge of 0, it has 3 Sb at 2.80 to 2.82 Å, 2 Al at 3.26 Å and 1 Ga at 3.34 Å, where Al had 4 Sb at 2.66 Å (of which 1 Sb is now 3.86 Å away), and lies 1.6 Å off the site.", "No run was made at a negative charge, since the search stops where PBEsol shows no level of the defect's own for more electrons, so such a state isn't ruled out. Not every starting structure settled in the search for a distortion that traps an electron at a charge of +2, so a lower state at a charge of +1 may have been missed."]}, "run_times": {"this_property": ["Our DFT code, r²SCAN DFPT permittivity and Born charges with their ground state (10 atoms, 169 k-points, further k-points of its own for the field's response): 2.5 min on 16 vCPUs (AMD EPYC).", "Our DFT code, RPA@r²SCAN dielectric matrix at one q-point with its ground state (10 atoms, 4 k-points, 1,193 empty bands, 150 eV screening cutoff): 26 s on 16 vCPUs (AMD EPYC).", "Our DFT code, DD-RSH-CAM single point (10 atoms, 64 k-points): 78 s on 16 vCPUs (AMD EPYC).", "Our DFT code, DD-RSH-CAM's screened stand-in single point with band energies (10 atoms, 64 k-points, bands at 2 k-points): 2.0 min on 16 vCPUs (AMD EPYC).", "Our DFT code, r²SCAN single point, 2 runs (10 atoms): 9 s (49 k-points) and 15 s (169 k-points) on 4 vCPUs (AMD EPYC).", "Our DFT code, r²SCAN single point with band energies, 3 runs (10 atoms, 100 k-points): from 14 s (bands at 7 k-points) to 27 s (bands at 55 k-points) on 4 vCPUs (AMD EPYC), summing to 57 s.", "Our DFT code, HSE06 single point with band energies (10 atoms, 64 k-points, bands at 2 k-points): 2.0 min on 16 vCPUs (AMD EPYC).", "Our DFT code, r²SCAN DFPT Γ-point phonons, permittivity and Born charges with their ground state (10 atoms, 169 k-points, further k-points of its own for the field's response): 4.4 min on 16 vCPUs (AMD EPYC).", "pydefect, finite-size charge corrections, 11 runs: 2 to 3 s each on 4 vCPUs (AMD EPYC), summing to 28 s.", "pydefect, finite-size charge corrections, 2 runs: 2 to 3 s each on 16 vCPUs.", "Our DFT code, DD-RSH-CAM single point of a supercell, 3 runs (70 atoms, 1 k-point): from 54 s to 15 min (spin-polarised) on 16 vCPUs (Intel Xeon), summing to 17 min.", "Our DFT code, DD-RSH-CAM single point of a supercell (70 atoms, 1 k-point): 2.2 min on 4 vCPUs (Intel Xeon).", "Its runs, timed or not, include those on the perfect crystal, and the semilocal search for the defect's structures."]}}